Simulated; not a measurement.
{"formula": "Na4AgCu3F12", "space_group": "Im-3", "property": "relaxed structure and formation energy", "method": {"name": "r²SCAN+U (U = 3 eV on Cu)", "program": "dft", "known_error": "On oxides, oxysalts and halides of mono- and divalent Cu in our tests, each left out of the fit of its elements' energies, it missed measured formation enthalpies by 0.02 eV per atom on average. Its competing phases and elements may have used any of our builds. Put on one zero, their energies agreed within 0.13 meV per atom in nine of ten, but about one magnetic run in fifty ended in another state."}, "notes": ["A learned potential took the relaxation's first steps, and DFT finished it. No distortion of lower symmetry was looked for, except any that an order of spins or orbitals brings, so the crystal may be unstable against one.", "The hull is built from a list of measured and predicted phases of these elements, in the same method. Most of those were relaxed by a learned potential and then loosely by DFT, which in a few left the potential's cell as it was.", "The energies of the metals with a U, and of O₂, F₂ and Cl₂, each have a shift that is fitted to measured formation enthalpies.", "The states at the Fermi level are averaged over about 0.1 eV.", "The formation energy is relative to bcc Na, fcc Ag, Cu's fitted energy and F₂'s fitted energy.", "Our list of phases has no other structure of this formula, so none was compared.", "r²SCAN+U can choose the wrong magnetic order, or give one to a crystal that really has none."], "caution": "Some of these results are doubtful; see the notes after them.", "values": {"formation_energy_eV_per_atom": -2.165, "energy_above_hull_meV_per_atom": 100, "band_gap_eV": 0.0, "states_at_fermi_level_per_eV_per_atom": 0.72, "unenhanced_sommerfeld_coefficient_mJ_per_K2_per_mol_of_atoms": 1.69, "density_g_per_cm3": 4.08, "volume_Å3_per_atom": 12.6, "magnetic_order": "ferromagnetic", "kind_of_order_is_decided_in_this_method": false, "net_moment_μB_per_formula_unit": 2.0, "dimensions_of_bonding": 3, "is_polar": false, "nearest_neighbours_Å": {"Cu–F": 1.85, "Na–F": 2.21, "Ag–F": 2.92}, "neighbours": {"Na": "6 F at 2.21 Å [NaF₆ octahedron, angles 87 to 93°]", "Ag": "12 F at 2.92 Å [distorted AgF₁₂ icosahedron]", "Cu": "4 F at 1.85 Å [CuF₄ square, angles 86 to 94°]", "F": "1 Cu at 1.85 Å, 2 Na at 2.21 Å and 1 Ag at 2.92 Å"}, "shortest_distances_of_other_pairs_Å": {"Na–Ag": 3.45, "Na–Cu": 3.45, "Na–Na": 3.98, "Ag–Cu": 3.98, "Cu–Cu": 3.98}, "lowest_mixture_of_other_formulas": [{"formula": "NaCuF3", "space_group": "P-1", "share_of_atoms": 0.5, "formation_energy_eV_per_atom": -2.349, "structure_is_from": "the Materials Project"}, {"formula": "Na2CuF4", "space_group": "P2_1/c", "share_of_atoms": 0.35, "formation_energy_eV_per_atom": -2.542, "structure_is_from": "the Materials Project"}, {"formula": "AgF2", "space_group": "Pbca", "share_of_atoms": 0.15, "formation_energy_eV_per_atom": -1.342, "structure_is_from": "the Materials Project"}], "energy_above_that_mixture_meV_per_atom": 100}, "structure": {"cell": {"a": 7.958}, "sites": [["Na", "8c", 0.25, 0.25, 0.25], ["Ag", "2a", 0, 0, 0], ["Cu", "6b", 0, 0.5, 0.5], ["F", "24g", 0, 0.1586, 0.3306]], "relaxed_in": "r²SCAN+U (U = 3 eV on Cu)", "before_relaxation": {"source": "a calculated one from the Alexandria database", "space_group": "Im-3", "cell": {"a": 8.135}, "sites": [["Na", "8c", 0.25, 0.25, 0.25], ["Ag", "2a", 0, 0, 0], ["Cu", "6b", 0, 0.5, 0.5], ["F", "24g", 0, 0.1566, 0.3324]]}}, "notes_on_the_results": {"notes": ["Through its 6 F, Na shares faces with 2 Ag, and corners with 6 Na (Na–F–Na 128°) and 6 Cu. Through its 12 F, Ag shares faces with 8 Na, and edges with 6 Cu. Through its 4 F, Cu shares edges with 2 Ag, and corners with 8 Na.", "The magnetic order is undecided, since the lowest states are too close to rank with confidence.", "Occupations of the d shells' natural orbitals, out of 1 for each spin, with U = 3 eV on Cu: Cu, majority 1.00 × 2, 0.99, 0.98, 0.89 and minority 1.00 × 2, 0.99, 0.98, 0.30.", "The electrons with a U may settle in several states, and this is the lowest that a search found in this cell.", "Its Fermi level lies less than 0.1 eV above a gap of about 0.6 eV, with 2 electrons between them for every 20 atoms, and less than 0.1 eV below a gap of about 2.7 eV, with 1 hole between them for every 20 atoms. A functional without exact exchange, or a high symmetry, can spread out a carrier that the real crystal traps.", "The crystal comes out as a metal with its U, which suits insulators: a U favours moments, and an order of charges or orbitals that would open a gap can be missed."]}, "run_times": {"relaxation_and_ground_state": ["The learned potential PET-MAD, first guess at the structure, which DFT may not use (20 atoms): 16 s on 4 vCPUs (Intel Xeon).", "r²SCAN+U single point, 8 runs (20 atoms): from 9 s (5×5×5 k-mesh, light settings) to 25 s (5×5×5 k-mesh, spin-polarised, light settings) on 4 vCPUs (Intel Xeon), summing to 2.1 min.", "r²SCAN+U single point, 8 runs (spin-polarised): from 10 s (40 atoms, 54 k-points, light settings) to 50 s (40 atoms, 256 k-points) on 16 vCPUs (Intel Xeon), summing to 3.2 min.", "r²SCAN+U search for the lowest filling of the orbitals, 2 runs (20 atoms, 3×3×3 k-mesh, spin-polarised, light settings): 18 to 82 s each on 4 vCPUs (Intel Xeon).", "r²SCAN+U relaxation (20 atoms, 6×6×6 k-mesh, spin-polarised, 5 steps): 18 s on 16 vCPUs (Intel Xeon).", "r²SCAN+U single point with band energies, 2 runs (20 atoms, 8×8×8 k-mesh, spin-polarised): 24 s (bands at 7 k-points) and 31 s (bands at 57 k-points) on 16 vCPUs (Intel Xeon).", "Together these used 87 vCPU-minutes."]}}